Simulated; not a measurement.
{"conductor": "NbAs (TaAs type)", "space_group": "I4_1md (109)", "shape": "a free-standing (001) film whose faces are the two unlike sides of one cut, with the upper ending in Nb", "atoms_in_the_bare_cut's_repeat": "Nb18As18", "nominal_thickness_nm_at_r²SCAN's_lattice": 5.3, "series": ["The (001) films of NbAs (TaAs type) whose faces are the two unlike sides of one cut, with the upper ending in Nb"], "about": "The ballistic conductance counts the channels that are open along the current, with the atoms at rest. It's the most that this perfect periodic structure could pass, with ideal contacts, and isn't a resistivity: a real line conducts far less once it's longer than a mean free path, and roughness can scatter its surface's states most.", "method": "Plane-wave PAW DFT in VASP, in PBEsol and RPBE, at 450 eV, with the datasets As and Nb_pv, about 15 Å of vacuum and no dipole correction. The structure is r²SCAN's, and in PBEsol and RPBE it's scaled evenly to that method's own bulk volume, without being relaxed again. The self-consistent run, which gives the work function, has a Gaussian smearing of 0.06 eV, and k-points that span 60 Å or more. In its fixed potential we took the bands and their slopes at 289 k-points in PBEsol. Our own script then continued each level linearly across its cell of that mesh, found the chemical potential at 300 K, and averaged the number of open channels over the electrons' energies. The bulk's values are calculated likewise, along the same direction, with our tests' finer mesh and shorter step, which may still leave them a few per cent too high. The nominal thickness is that of a layer that holds the conductor's atoms at the bulk's mean volume for an atom. The excess energy is at 0 K, over as much of the bulk crystal as its atoms make. 1 fΩ m² is 10⁻¹⁵ Ω m², and one quantum is 77.5 µS.", "structure_found_by": "It's a flat cut through the crystal. It keeps r²SCAN's bulk lattice along its plane, in the shortest repeat. PBEsol relaxed all its atoms, both as cut and from a shaken start with no symmetry. The shaken one ended no lower, to within 10 meV, so r²SCAN then relaxed the other. Longer repeats and other packings weren't searched, so it needn't be the lowest form, and a real film might reconstruct or break up. r²SCAN's relaxation has 0.1 eV of smearing, and k-points that span 40 Å or more. With those it also tried a start with parallel moments and one with mixed signs. The cell is 0.182 eV lower with moments, so it was relaxed again with them, and the other methods start from those. Each method's final run also started from larger moments, whose state is taken, with no further relaxation, if it's over 3 meV lower. Another magnetic order may be lower still.", "tests": "Our sums gave free electrons' exact conductance within 1% in one, two and three dimensions, but they can miscount at a node or a small gap, usually upwards, unless the mesh there is very fine. Several metals' bulk conductances are within about 1% of those that a second code, our DFT code, gave by another method, and CoSi's and CuAl2's within 3%. A finer mesh moved most tested bulks' by at most about 1%. In seven films, of Cu, Ru, Mo, NiAl, MoP, CoSi and NbAs, a cutoff of 600 eV, 5 Å more vacuum, denser k-points or a finer mesh for the bands moved r²SCAN's conductance by at most 1.1%, its excess energy by 0.4% and its work function by 0.03 eV (0.7%). ", "lab_check": "The conductance hasn't been checked against measurements. The work functions missed our check, on 24 clean faces of ten elements, in films of 1.5 nm or more, against Derry, Kern and Worth's recommended values (as arXiv:1902.07811 quotes them). On average r²SCAN's were 0.28 eV (5.9%) off, PBEsol's 0.20 eV (4.2%) and RPBE's 0.41 eV (8.7%), mostly too low, where our mark was 5%. Their changes between faces were 38 to 43% off, against a mark of 35%, though about 89% had the right sign.", "doubts": ["Some of these results are doubtful; see the notes after them."], "results": {"r²SCAN": {"no_result": "A run in r²SCAN gave no result, as it passed its time limit."}, "PBEsol": {"lengths_scaled_by": 0.9915, "ballistic_conductance_along": {"[010]": {"in_quanta_of_2e2_over_h_per_nm_of_width": 10.9, "per_area_of_the_cross_section_per_fOhm_m2": 0.161, "the_bulk's_per_fOhm_m2": 0.0501, "over_the_bulk's": 3.22, "quanta_with_the_chemical_potential_shifted_by_eV": {"-0.2": 19.4, "-0.1": 16.0, "+0.1": 8.75, "+0.2": 11.5}, "percent_in_the_up_spin": 50, "conductivity_over_the_bulk's_if_all_states_had_one_lifetime": 2.69}, "[100]": {"in_quanta_of_2e2_over_h_per_nm_of_width": 11.2, "per_area_of_the_cross_section_per_fOhm_m2": 0.165, "the_bulk's_per_fOhm_m2": 0.0501, "over_the_bulk's": 3.3, "quanta_with_the_chemical_potential_shifted_by_eV": {"-0.2": 19.5, "-0.1": 15.9, "+0.1": 8.81, "+0.2": 12.0}, "percent_in_the_up_spin": 50, "conductivity_over_the_bulk's_if_all_states_had_one_lifetime": 2.59}}, "density_of_states_at_the_chemical_potential_per_eV_and_atom_of_the_conductor": 0.198, "the_bulk's_density_of_states": 0.0483, "mean_of_the_two_faces'_work_functions_eV": 4.47, "excess_energy_eV_per_atom": 0.09, "excess_energy_per_nominal_surface_J_m2": 2.19, "moments_in_the_atoms'_spheres_muB": {"least": -0.02, "most": 0.77, "sum": 0.78}}, "RPBE": {"lengths_scaled_by": 1.0074, "ballistic_conductance_along": {"[010]": {"in_quanta_of_2e2_over_h_per_nm_of_width": 9.41, "per_area_of_the_cross_section_per_fOhm_m2": 0.136, "the_bulk's_per_fOhm_m2": 0.0495, "over_the_bulk's": 2.76, "quanta_with_the_chemical_potential_shifted_by_eV": {"-0.2": 18.0, "-0.1": 13.8, "+0.1": 8.57, "+0.2": 12.3}, "percent_in_the_up_spin": 48, "conductivity_over_the_bulk's_if_all_states_had_one_lifetime": 2.3}, "[100]": {"in_quanta_of_2e2_over_h_per_nm_of_width": 9.17, "per_area_of_the_cross_section_per_fOhm_m2": 0.133, "the_bulk's_per_fOhm_m2": 0.0495, "over_the_bulk's": 2.69, "quanta_with_the_chemical_potential_shifted_by_eV": {"-0.2": 18.1, "-0.1": 14.3, "+0.1": 8.45, "+0.2": 12.9}, "percent_in_the_up_spin": 50, "conductivity_over_the_bulk's_if_all_states_had_one_lifetime": 2.17}}, "density_of_states_at_the_chemical_potential_per_eV_and_atom_of_the_conductor": 0.181, "the_bulk's_density_of_states": 0.0529, "mean_of_the_two_faces'_work_functions_eV": 4.26, "excess_energy_eV_per_atom": 0.073, "excess_energy_per_nominal_surface_J_m2": 1.71, "moments_in_the_atoms'_spheres_muB": {"least": -0.03, "most": 1.03, "sum": 1.05}}, "PBEsol+SOC": {"no_result": "It's magnetic in PBEsol, and we added spin–orbit coupling only where there are no moments."}}, "agreement_on_the_conductance_per_area": {"[010]": {"range_across_methods_as_percent_of_their_mean": 17, "it_is": "above the bulk's in every method"}, "[100]": {"range_across_methods_as_percent_of_their_mean": 22, "it_is": "above the bulk's in every method"}}, "inside_the_film": {"about": "In r²SCAN.", "layers": 36, "spacings_of_the_top_layers_in_the_bulk_and_here_A": [[0.968, 0.76], [1.978, 2.01], [0.968, 0.978]]}, "structure_in_r²SCAN": {"repeat_A": [[3.4692, 0.0, 0.0], [0.0, 3.4692, 0.0]], "currents'_directions": {"[010]": [1.0, 0.0, 0.0], "[100]": [0.0, -1.0, 0.0]}, "atoms_A": [["As", 1.735, 0.0, 7.495], ["Nb", 0.0, 1.735, 8.495], ["As", 1.735, 1.735, 10.474], ["Nb", 0.0, 0.0, 11.462], ["As", 0.0, 1.735, 13.436], ["Nb", 1.735, 0.0, 14.41], ["As", 0.0, 0.0, 16.387], ["Nb", 1.735, 1.735, 17.356], ["As", 1.735, 0.0, 19.333], ["Nb", 0.0, 1.735, 20.301], ["As", 1.735, 1.735, 22.277], ["Nb", 0.0, 0.0, 23.244], ["As", 0.0, 1.735, 25.22], ["Nb", 1.735, 0.0, 26.187], ["As", 0.0, 0.0, 28.164], ["Nb", 1.735, 1.735, 29.131], ["As", 1.735, 0.0, 31.107], ["Nb", 0.0, 1.735, 32.073], ["As", 1.735, 1.735, 34.049], ["Nb", 0.0, 0.0, 35.016], ["As", 0.0, 1.735, 36.991], ["Nb", 1.735, 0.0, 37.957], ["As", 0.0, 0.0, 39.933], ["Nb", 1.735, 1.735, 40.899], ["As", 1.735, 0.0, 42.874], ["Nb", 0.0, 1.735, 43.84], ["As", 1.735, 1.735, 45.815], ["Nb", 0.0, 0.0, 46.781], ["As", 0.0, 1.735, 48.756], ["Nb", 1.735, 0.0, 49.721], ["As", 0.0, 0.0, 51.696], ["Nb", 1.735, 1.735, 52.662], ["As", 1.735, 0.0, 54.636], ["Nb", 0.0, 1.735, 55.614], ["As", 1.735, 1.735, 57.624], ["Nb", 0.0, 0.0, 58.384]], "their_moments_muB": [0.0, 0.0, 0.0, 0.0, 0.0, 0.0, 0.0, 0.0, 0.0, 0.0, 0.0, 0.0, 0.0, 0.0, 0.0, 0.0, 0.0, 0.0, 0.0, 0.0, 0.0, 0.0, 0.0, 0.0, 0.0, 0.0, 0.0, 0.0, 0.0, 0.01, 0.0, 0.06, 0.0, -0.01, -0.05, 1.21]}, "notes_on_the_results": {"doubts": ["It has moments in r²SCAN, unlike the bulk in these runs. r²SCAN tends to overestimate a metal's moments, so they may be too large or spurious.", "In RPBE the conductance changes by over half within 0.1 eV of the chemical potential, so a small error in the levels would move it much."]}, "run_times": ["r²SCAN relaxation of a bulk crystal, in VASP, 2 runs (4 atoms): 49 to 277 s each on 16 vCPUs (AMD EPYC).", "r²SCAN bands of a bulk crystal, in VASP (4 atoms): 8,225 s on 32 vCPUs (AMD EPYC).", "PBEsol relaxation of a bulk crystal, in VASP, 2 runs (4 atoms): 22 to 97 s each on 16 vCPUs (AMD EPYC, Intel Xeon).", "PBEsol bands of a bulk crystal, in VASP (4 atoms): 2,937 s on 32 vCPUs (AMD EPYC).", "RPBE relaxation of a bulk crystal, in VASP, 2 runs (4 atoms): 27 to 112 s each on 16 vCPUs (AMD EPYC, Intel Xeon).", "RPBE bands of a bulk crystal, in VASP (4 atoms): 5,113 s on 32 vCPUs (AMD EPYC).", "PBEsol bands with spin–orbit coupling of a bulk crystal, in VASP (4 atoms): 16,429 s on 32 vCPUs (AMD EPYC).", "PBEsol relaxation of a film, in VASP, which ended unfinished, 2 runs (36 atoms): 10,712 to 16,644 s each on 32 vCPUs (AMD EPYC).", "PBEsol relaxation of a film, in VASP, 2 runs (36 atoms): 2,442 to 3,096 s each on 32 vCPUs (AMD EPYC).", "r²SCAN relaxation of a film, in VASP, which ended unfinished (36 atoms): 34,778 s on 32 vCPUs (AMD EPYC).", "r²SCAN relaxation of a film, in VASP, 2 runs (36 atoms): 9,121 to 11,821 s each on 32 vCPUs (AMD EPYC, Intel Xeon).", "r²SCAN single point of a film, in VASP, 3 runs (36 atoms): 10,631 to 16,742 s each on 32 vCPUs (AMD EPYC, Intel Xeon).", "single point or bands in VASP, with no result as it passed its time limit, 2 runs: 60,004 s each on 32 vCPUs (AMD EPYC, Intel Xeon).", "r²SCAN single point of a bulk crystal, in VASP (4 atoms): 92 s on 16 vCPUs (AMD EPYC).", "PBEsol bands of a film, in VASP (36 atoms): 18,540 s on 32 vCPUs (AMD EPYC).", "PBEsol single point of a film, in VASP (36 atoms): 8,653 s on 32 vCPUs (AMD EPYC).", "PBEsol single point of a bulk crystal, in VASP (4 atoms): 50 s on 16 vCPUs (AMD EPYC).", "RPBE bands of a film, in VASP (36 atoms): 28,721 s on 32 vCPUs (AMD EPYC).", "RPBE single point of a film, in VASP (36 atoms): 7,959 s on 32 vCPUs (AMD EPYC).", "RPBE single point of a bulk crystal, in VASP (4 atoms): 41 s on 16 vCPUs (AMD EPYC)."]}